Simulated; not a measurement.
{"formula": "BaPd2InGe", "space_group": "P4/nmm", "property": "electric field gradients and quadrupole couplings", "method": {"name": "r²SCAN", "program": "our DFT code", "known_error": "In our tests on 74 crystals, 83 quadrupole couplings of various elements lay typically 10% from the measured ones, and within 25% four times in five, though small ones can be far off."}, "notes": ["The gradients are for atoms at rest. Vzz is the tensor's principal value of largest size. A coupling is the size of eQVzz/h, for the isotope's tabulated quadrupole moment Q (Stone, IAEA, INDC(NDS)-0833, 2021). A site's number counts its element's sites in the structure's order.", "Spin–orbit coupling is left out, which can move the gradients at and beside In. In our tests it moved some heavy elements' by next to nothing, and Bi's in Bi₂Se₃ by over half."], "caution": "Some of these results are doubtful; see the notes after them.", "values": {"sites": {"Ba": {"Vzz_1e21_V_per_m2": 1.96, "asymmetry": 0.0, "isotope": "137Ba", "quadrupole_coupling_size_MHz": 11.2, "highest_NQR_line_MHz": 5.59}, "Pd1": {"Vzz_1e21_V_per_m2": 6.46, "asymmetry": 0.0, "isotope": "105Pd", "quadrupole_coupling_size_MHz": 103, "highest_NQR_line_MHz": 30.9}, "Pd2": {"Vzz_1e21_V_per_m2": -5.34, "asymmetry": 0.0, "isotope": "105Pd", "quadrupole_coupling_size_MHz": 85.2, "highest_NQR_line_MHz": 25.5}, "In": {"Vzz_1e21_V_per_m2": -4.54, "asymmetry": 0.0, "Vzz_axis": "along c", "isotope": "115In", "quadrupole_coupling_size_MHz": 84.7, "highest_NQR_line_MHz": 14.1}, "Ge": {"Vzz_1e21_V_per_m2": -1.3, "asymmetry": 0.0, "isotope": "73Ge", "quadrupole_coupling_size_MHz": 6.18, "highest_NQR_line_MHz": 1.03}}}, "structure": {"origin_choice": 2, "cell": {"a": 4.549, "c": 10.927}, "sites": [["Ba", "2c", 0.25, 0.25, 0.2357], ["Pd", "2a", 0.75, 0.25, 0], ["Pd", "2c", 0.25, 0.25, 0.6515], ["In", "2b", 0.75, 0.25, 0.5], ["Ge", "2c", 0.25, 0.25, 0.8917]], "relaxed_in": "r²SCAN", "starting_structure": "a calculated one from the Open Quantum Materials Database"}, "ground_state": {"method": "r²SCAN", "program": "our DFT code", "energy_above_hull_meV_per_atom": 24, "magnetic_order": "none"}, "notes_on_the_results": {"notes": ["By Löwdin's projections, In's p orbital along the axis of Vzz holds 0.71 electrons, and the two across it 0.64 each on average. These counts move charge from anions to cations, so they compare only between sites with like neighbours, and to about 0.03 electron. In our tests an imbalance of under 0.2 electron followed the gradient poorly.", "The gradient at Pd1 and Pd2 is what is left of large parts that cancel. In our repeats of gradients over 0.3 × 10²¹ V/m² that passed our other checks, our DFT code's and VASP's sizes differed by over a quarter at 3 of 36 sites of Pd and 12 of 55 of Pt.", "At Ba, Pd1, Pd2 and Ge, a coarser mesh of k-points may change the gradient by up to a quarter, or by 0.04 × 10²¹ V/m² where it is small."]}, "run_times": {"this_property": ["Our DFT code, r²SCAN single point with electric field gradients (10 atoms, 1,690 k-points): 21 s on 16 vCPUs (AMD EPYC).", "Our DFT code, r²SCAN single point with electric field gradients (10 atoms, 784 k-points): 33 s on 4 vCPUs (AMD EPYC).", "Our DFT code, r²SCAN single point (10 atoms, 384 k-points): 30 s on 4 vCPUs (AMD EPYC).", "Together these used 9.8 vCPU-minutes."]}}